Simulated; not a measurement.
{"step": "Nb(CH3)2* → Nb(CH2)(CH3)* + H*", "face": "NbSi₂(10-12)", "about": "Part of a network of reactions for the thermal atomic layer deposition of NbSi2 on itself. The slab was cut from the crystal at rev-vdW-DF2's lattice (a = 4.810, c = 6.607 Å), and is 7.6 Å thick, with its lowest 52% of atoms held and Si outermost. In rev-vdW-DF2 it had the lowest surface energy, by only 1 to 3%, of 24 endings of 6 low-index faces that aren't polar, each in its smallest cell, at chemical potentials midway between those of the film's equilibria with its two neighbouring solids. In rev-vdW-DF2's tests of this slab with Cl, CO and an adatom, a finer k-mesh than the energies' moved an energy of adsorption by up to 0.006 eV (0.5%), a wider cell (where the site was the same) by 0.01 eV (1.0%), and more held layers by 0.03 eV (2.5%), where the percentages are of those energies' mean size.", "method": "Plane-wave PAW DFT in our DFT code. rev-vdW-DF2 made the structures and vibrations, from starts that learned potentials proposed, and r²SCAN+rVV10, optB88-vdW and RPBE are single points on those structures. optB88-vdW is close kin to rev-vdW-DF2, so their agreement shows little, and RPBE has no dispersion, so it binds large fragments too weakly. A star marks what is adsorbed. Each fragment is alone in its cell on a clean face, where a film that grows is crowded and rough. Energies are electronic, with no zero-point energy unless they say so. The slab is Nb27Si60, with its lowest 45 atoms held, in a cell of 1.53 nm² by 25 Å, with a dipole correction. Its k-mesh is 2×2 shifted for structures and 3×3 shifted for energies, which are extrapolated from a Gaussian smearing of 0.2 eV. Each energy had a search for lower electronic states. rev-vdW-DF2's also tested for a magnet, and the other methods have spin only where it found one. Wavenumbers are with the slab held still, so by the reduced mass the stretch of a bond to one of its atoms is too low, by up to about half where that atom is much the lighter. Reactants and products are each at their lowest found, and apart, from runs that aren't among those timed here. Atoms count as bonded within 1.22 times the sum of their covalent radii plus 0.1 Å, and hollows of different stacking aren't told apart.", "search": "The learned potential PET-MAD began 18 scans and 40 guesses with the bonds half made, and refined the lowest, which it also tried at 24 other places. Another learned potential climbed from 32 copies of the lowest tops. A second search began from a low pose of Nb(CH3)2* that DFT had relaxed, and DFT also tried pulling that apart. DFT tried 6 of the lowest paths, and a lower one may exist. Moves between sites and conformers are taken to be faster than the step. One calculator jumped between all these structures, which is the likely cause of any warning on its trajectory's energy.", "known_errors": ["Against 15 barriers of small molecules on Ru, Rh, Ir and NiAl, derived from measurements (three are those of functionals that match molecular beams, one of them RPBE), the mean absolute error was 0.41 eV (46% of the mean size) in rev-vdW-DF2, 0.50 (55%) in r²SCAN+rVV10, 0.35 (39%) in optB88-vdW and 0.16 (18%) in RPBE. On average rev-vdW-DF2 put the 7 from the gas 0.56 eV (77%) too low, the 5 splittings on the surface 0.29 eV (31%) too low and the 3 recombinations 0.28 eV (22%) too high. In rev-vdW-DF2, 29 differences between them of over 0.2 eV (0.87 on average) were 58% off, and 86% had the right sign. So rev-vdW-DF2 missed our pass mark (0.2 eV and 25%, with differences under 50% off and 85% right in sign). RPBE met it. Trends between faces are barely tested. No measured case had a halogen, a precursor or a large ligand, or was on Mo or a silicide.", "In all 26 whole reactions that were checked against tabulated enthalpies (of metal halides, carbonyls and RuO₄), all four methods put the way from the gaseous precursor to the film too far uphill, by a mean 1.6 to 1.9 eV a molecule (47% to 57% of the mean size). Their spread doesn't show this error, and how it's shared among the steps is unknown.", "A random 162 steps were searched again on PET-MAD alone, about three times as hard and from another seed. In rev-vdW-DF2 its top was over 0.1 eV lower (about 14% of a typical barrier) in 24, and that much higher in 11. Only 10 of the lower ones were converged saddles that lead to the products, and those were at most 0.5 eV lower.", "As a test of the program alone, VASP made r²SCAN+rVV10 single points on the same structures for 1099 steps of smaller fragments without spin. Its barriers differed from our DFT code's by a mean 0.004 eV (0.6% of their mean size), and by at most 0.03."], "outcome": "The top is a saddle that was converged on DFT's forces, with a negative curvature along its mode. DFT relaxations from its two sides gave the structures before and after it. Those could stop at 0.05 eV/Å, so either may be a shelf and no true minimum.", "top_above_the_reactants_eV": {"rev-vdW-DF2": 0.85, "r²SCAN+rVV10": 0.95, "optB88-vdW": 0.91, "RPBE": 0.93, "range": "0.10 eV, 11% of their mean size (0.10 eV without RPBE)"}, "reaction_energy_eV": {"rev-vdW-DF2": -0.23, "r²SCAN+rVV10": -0.4, "optB88-vdW": -0.24, "RPBE": -0.27, "range": "0.17 eV, 60% of their mean size (0.17 eV without RPBE)", "signs": "agree"}, "rates": {"about": "By transition-state theory, at kT/h over the highest in free energy of the top and the two sides, with no tunnelling, diffusion or count of equivalent paths. Where two fragments meet, a constant is per site, and is to be multiplied by both coverages. The adsorbate's atoms vibrate harmonically on a rigid slab, with imaginary modes and those under 50 cm⁻¹ raised to that, which understates the entropy of what is loosely bound.", "°C": [200, 300, 400], "forward": {"rev-vdW-DF2_zero_point_change_to_the_top_eV": -0.16, "rev-vdW-DF2_prefactor_over_the_top_at_300_°C_per_s": "3.9e+12", "log10_rate_constant_per_s": {"rev-vdW-DF2": [5.2, 6.5, 7.5], "r²SCAN+rVV10": [4.1, 5.6, 6.7], "optB88-vdW": [4.6, 6.0, 7.0], "RPBE": [4.3, 5.8, 6.8], "range": [1.1, 0.9, 0.8], "range_without_RPBE": [1.1, 0.9, 0.8]}}, "backward": {"rev-vdW-DF2_zero_point_change_to_the_top_eV": 0.0, "rev-vdW-DF2_prefactor_over_the_top_at_300_°C_per_s": "9.4e+11", "log10_rate_constant_per_s": {"rev-vdW-DF2": [0.5, 2.5, 3.9], "r²SCAN+rVV10": [-2.4, 0.1, 1.9], "optB88-vdW": [-0.3, 1.8, 3.3], "RPBE": [-0.8, 1.4, 3.0], "range": [2.9, 2.4, 2.0], "range_without_RPBE": [2.9, 2.4, 2.0]}}}, "in_rev-vdW-DF2": {"apart": {"Nb(CH3)2*": "Nb to 2 Nb and 5 Si; C to 1 Si; C to 1 Nb", "Nb(CH2)(CH3)*": "Nb to 2 Nb and 4 Si; C to 1 Nb and 1 Si", "H*": "H to 1 Nb and 1 Si"}, "along_the_path": {"before": {"eV_against_the_top_on_the_structures_mesh": -0.85, "parting_C6–H9_Å": 1.1, "bonded": "Nb to 2 Nb and 5 Si; C to 1 Si (×2)"}, "top": {"eV_against_the_top_on_the_structures_mesh": 0.0, "parting_C6–H9_Å": 1.63, "bonded": "Nb to 2 Nb and 5 Si; C to 1 Si; C to 1 Nb and 1 Si; H to 1 Nb"}, "after": {"eV_against_the_top_on_the_structures_mesh": -0.69, "parting_C6–H9_Å": 2.82, "bonded": "Nb to 2 Nb and 5 Si; C to 1 Si; C to 1 Nb and 1 Si; H to 1 Nb; H to 1 Nb and 1 Si"}}, "at_the_top": {"bonds_to_the_slab_Å": {"Nb1–Si(s)": [2.46, 2.56, 2.62, 2.67, 2.72], "Nb1–Nb(s)": [3.06, 3.14], "C2–Si(s)": [1.94], "C6–Si(s)": [1.93], "C6–Nb(s)": [2.37], "H9–Nb(s)": [1.86]}, "own_bonds_Å": {"C2–H3": 1.1, "C2–H4": 1.13, "C2–H5": 1.1, "Nb1–C6": 2.48, "C6–H7": 1.1, "Nb1–H8": 2.21, "C6–H8": 1.13}, "bader_charge_e": -0.99, "bader_charges_e": {"Nb1": 0.76, "C2": -0.66, "H3": 0.04, "H4": -0.08, "H5": 0.05, "C6": -0.97, "H7": 0.08, "H8": -0.04, "H9": -0.16}, "work_function_eV": {"clean": 4.98, "with_it": 4.33}, "d_band_centre_of_the_bonded_atoms_when_clean_eV": 0.64, "largest_move_of_a_slab_atom_Å": 0.4, "wavenumbers_cm-1": "1051i 122 131 149 177 213 230 279 331 430 485 508 559 694 704 799 884 1236 1335 1374 1404 1584 2652 2673 2958 2974 3028", "structure_Å": "Nb1 0.00 0.00 0.81; C2 2.54 0.41 2.07; H3 2.81 1.30 2.67; H4 1.59 0.03 2.53; H5 3.28 -0.39 2.22; C6 -0.60 2.35 1.33; H7 -1.09 3.16 1.90; H8 -0.11 1.74 2.15; H9 0.69 3.30 1.01; Si(s) -0.23 0.06 -1.64; Nb(s) 0.60 2.59 -0.70; Nb(s) -2.61 -0.87 -0.69; Si(s) 1.66 -1.37 -0.69; Si(s) 2.44 0.88 0.19; Si(s) -0.72 -2.51 0.03; Si(s) -1.93 1.55 0.19"}}, "notes_on_the_results": {"doubts": ["Nb(CH3)2* is 0.18 eV higher in rev-vdW-DF2 in the lowest pose found with no bond past the usual limit."]}, "run_times": ["a search for a fragment's poses with the learned potential PET-MAD (96 atoms): 1,080 s on 16 vCPUs (Intel Xeon).", "a search for a step's saddles with the learned potential PET-MAD, 2 runs (96 atoms): 930 to 1,213 s each on 16 vCPUs (AMD EPYC).", "rev-vdW-DF2 search for a saddle and its ends in our DFT code, with the learned potential PET-MAD choosing the steps, 4 runs (96 atoms): 594 to 2,755 s each on 16 vCPUs (AMD EPYC, Intel Xeon).", "rev-vdW-DF2 relaxation of a slab in our DFT code (87 atoms): 33 s on 16 vCPUs (AMD EPYC).", "rev-vdW-DF2 single point on a slab in our DFT code, with a search for lower electronic states, 3 runs (87 to 96 atoms): 16 to 229 s each on 16 vCPUs (AMD EPYC).", "r²SCAN+rVV10 single point on a slab in our DFT code, with a search for lower electronic states, 2 runs (87 to 96 atoms): 89 to 254 s each on 16 vCPUs (AMD EPYC, Intel Xeon).", "optB88-vdW single point on a slab in our DFT code, with a search for lower electronic states, 2 runs (87 to 96 atoms): 48 to 54 s each on 16 vCPUs (AMD EPYC).", "RPBE single point on a slab in our DFT code, with a search for lower electronic states, 2 runs (87 to 96 atoms): 24 to 61 s each on 16 vCPUs (AMD EPYC, Intel Xeon).", "searches for saddles and their ends with a learned potential, and not DFT (96 atoms): 29 s on one shared H100.", "rev-vdW-DF2 force constants of an adsorbate by finite differences in our DFT code, 2 runs (96 atoms): 733 to 1,157 s each on 16 vCPUs (Intel Xeon)."]}